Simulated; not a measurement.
{"property": "adsorption energy", "adsorbate": "CO", "adsorbate_name": "carbon monoxide", "adsorbate_formula": "CO", "surface": "a free monolayer of MoS₂", "series": ["Adsorption of light diatomic gases on a free monolayer of MoS₂, changing the molecule", "Adsorption of CO on layered materials, changing the material"], "definition": "The energy of the slab with one adsorbate, less those of the relaxed clean slab and the free adsorbate, so that a negative one means binding. It has no zero-point, thermal or spin–orbit term.", "method": "Plane-wave PAW DFT, with a dipole correction and Gaussian smearing of 0.01 eV, extrapolated to none. r²SCAN+rVV10 relaxed the slabs at a cutoff of 570 eV with a shifted 2×2 mesh. rev-vdW-DF2, RPBE-D3, HSE06-D3 and ωB97M-V are self-consistent single points on those structures, at 510 eV (570 for ωB97M-V). D3 is the dftd3 library's, with zero damping for RPBE and Becke–Johnson damping for HSE06. The free adsorbate is in a box, at Γ. The DFT code's cutoffs are the middle of a smooth edge, and its single points have its search for lower electronic states. The slab's runs have no spin, and that with the adsorbate was tested for a magnetic state.", "slab": "The sheet has the bulk crystal's lattice, and one atom is held so that it can't drift. Its cell has 32 S and 16 Mo, and one adsorbate on one side, which is 0.72 per nm².", "search": "The learned potential PET-MAD with D3 and another learned potential proposed poses from 208 starts and 48 further moves. DFT took a few steps in 10 trials, and went on to relax 2. The search was for the whole molecule, and didn't look for its reactions, whose products may lie much lower. Starts were put in contact, so a barrier may lie between the gas and a structure here.", "known_errors": "Against 9 measured energies of hydrocarbons, N₂ and CO on graphite or graphene, r²SCAN+rVV10 passed our check. It missed them by 0.01 eV on average (3% of their mean), and changes between like cases by 0.02 eV (7%). The other methods' errors in the energies were 6% in rev-vdW-DF2 and 6% in RPBE-D3. No other layered crystal was checked, so this case counts as unchecked. In 76 adsorptions of molecules on silicon and, less often, its oxide and nitride, mostly weak ones, the mean differences from our values corrected to CCSD(T) were 8% (0.05 eV) for r²SCAN+rVV10, 10% for rev-vdW-DF2, 12% for ωB97M-V, 15% for RPBE-D3 and 17% for HSE06-D3. In 70 random cases, two searches that were at least as thorough as this one differed by over 0.05 eV in five (by up to 1.2 eV, or about 50%), and in a sixth only one of them found a minimum with the molecule whole. So a lower structure is missed in a few per cent or more. In 25 cases, 1.3 to 2 times the area moved the energy by 0.02 eV on average (1%), and 0.19 at most. In 27 cases on nine crystalline faces, a slab half as thick again moved it by 0.01 eV on average (1%) and 0.08 at most, but on rutile TiO₂(110) the thickness moved it by up to 0.3 eV (12%).", "adsorption_energy_eV": {"r²SCAN+rVV10": -0.1, "rev-vdW-DF2": -0.1, "RPBE-D3": -0.13, "HSE06-D3": -0.16, "ωB97M-V": -0.12}, "agreement": "The 5 functionals agree on the sign. They span 0.06 eV, or 60% of r²SCAN+rVV10's value.", "in_r²SCAN+rVV10": {"geometry": {"about": "A bond here is a distance within 0.4 Å of the sum of two covalent radii, or 0.3 Å with H.", "binding": "No atom of it is within bonding distance of the surface, and it has no ordinary hydrogen bond.", "pair_that_comes_nearest_to_a_bond_ang": {"adsorbate C to surface S": 3.52}, "height_of_its_lowest_C_over_the_outermost_S_ang": 3.14, "its_most_changed_bonds_free_and_adsorbed_ang": {"C–O": [[1.126, 1.126]]}, "largest_move_in_the_slab_but_for_H_ang": {"S": 0.0}, "shortest_distance_to_its_periodic_images_ang": 11.73}, "parts_of_the_energy_eV": {"straining_the_slab": 0.0, "straining_the_adsorbate": 0.0, "joining_the_two_in_those_shapes": -0.1}, "rVV10's_term_within_the_whole_eV": -0.08, "bader_charges_e": {"net_on_the_adsorbate's_atoms": -0.01}, "dipole_of_the_free_adsorbate_debye": 0.18, "shift_of_the_vacuum_level_on_adsorption_eV": -0.01, "vibrations": {"about": "Harmonic and unscaled. The slab is fixed. Modes against the surface are rough, and those under 100 cm⁻¹ aren't listed.", "free_per_cm": [2196], "adsorbed_per_cm": [2187], "change_of_zero_point_energy_on_adsorption_eV": 0.01}, "structure": {"about": "In Å, from the slab's nearest atom, with z along the outward normal.", "cell_ang": [[12.693, 0.0, 0.0], [-6.346, 10.992, 0.0], [0.0, 0.0, 20.0]], "adsorbate": ["C -1.58 -0.07 3.15", "O -1.59 1.05 3.28"], "nearest_atoms_of_the_slab": ["S 0.00 0.00 0.00", "S -3.18 0.00 0.00", "S -1.59 2.75 0.00", "S -1.59 -2.75 0.00", "Mo -1.59 0.92 -1.55", "S -4.76 2.75 0.00", "S 1.58 2.75 0.00", "S 1.58 -2.75 0.00", "S -4.76 -2.75 0.00", "Mo 0.00 -1.83 -1.55"]}}, "orbital_levels_from_the_vacuum_eV": {"about": "A thin slab's edges differ from a thick crystal's, and may be those of either face. An empty level within 1.2 eV of the vacuum is left out.", "r²SCAN+rVV10": {"clean_slab_over_the_whole_zone": {"highest_filled": -6.16, "lowest_empty": -4.4}, "free_adsorbate": {"highest_filled": -9.43, "lowest_empty": -1.61}, "clean_slab_on_the_mesh": {"highest_filled": -6.19, "lowest_empty": -4.34}, "with_the_adsorbate_on_the_mesh": {"highest_filled": -6.18, "lowest_empty": -4.33, "shares_of_those_on_the_adsorbate": [0.0, 0.0]}}, "HSE06": {"clean_slab_over_the_whole_zone": {"highest_filled": -6.38, "lowest_empty": -4.23}, "free_adsorbate": {"highest_filled": -10.32}, "clean_slab_on_the_mesh": {"highest_filled": -6.44, "lowest_empty": -4.16}, "with_the_adsorbate_on_the_mesh": {"highest_filled": -6.44, "lowest_empty": -4.16, "shares_of_those_on_the_adsorbate": [0.0, 0.0]}}}, "runs_below": "They are those on the slab with its adsorbate, and any that ran out of memory. The references' had like inputs, and are left out with their warnings. The first steps were stopped after six on purpose, which the DFT code can call a failure.", "run_times": ["relaxations with a learned potential, and not DFT, 2 runs (50 atoms): 2 to 19 s each on one shared H100.", "anneals by molecular dynamics, and relaxations with a learned potential, and not DFT (50 atoms): 25 s on one shared H100.", "search for poses with the learned potential PET-MAD-S 1.6.0 and D3 (50 atoms): 267 s on 16 vCPUs (Intel Xeon).", "r²SCAN+rVV10 first steps from several poses in the DFT code, 3 runs (50 atoms): 133 to 290 s each on 8 vCPUs (AMD EPYC).", "r²SCAN+rVV10 relaxation (50 atoms): 28 s on 8 vCPUs (AMD EPYC).", "r²SCAN+rVV10 forces at displaced structures, for vibrations, in the DFT code (50 atoms): 395 s on 8 vCPUs (AMD EPYC).", "r²SCAN+rVV10 single point, 2 runs (50 atoms): 268 to 328 s each on 8 vCPUs (AMD EPYC).", "rev-vdW-DF2 and RPBE single points (50 atoms): 36 s on 8 vCPUs (AMD EPYC).", "HSE06 single point (50 atoms): 22 s on one H200.", "ωB97M-V single point (50 atoms): 32 s on one H100."]}